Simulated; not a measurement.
{"formula": "Sr2SiO4", "space_group": "P2_1/c", "property": "relaxed structure and formation energy", "method": {"name": "r²SCAN", "program": "dft", "known_error": "On oxides and halides in our tests, it missed measured formation enthalpies by 0.07 eV per atom and volumes by 1% on average. Its competing phases and elements may have used one too. Put on one zero, their energies agreed within 0.13 meV per atom in nine of ten, but about one magnetic run in fifty ended in another state."}, "notes": ["A learned potential took the relaxation's first steps, and DFT finished it. No distortion of lower symmetry was looked for, except any that an order of spins or orbitals brings, so the crystal may be unstable against one.", "The hull is built from a list of measured and predicted phases of these elements, in the same method. Most of those were relaxed by a learned potential and then loosely by DFT, which in a few left the potential's cell as it was.", "A label such as Sr1 counts that element's sites, in the structure's order.", "The formation energy is relative to fcc Sr (ferromagnetic in r²SCAN, unlike the real metal; the moments lower that metal by about 8 meV per Sr atom), diamond Si and O₂ molecules.", "The gap in r²SCAN is typically 20 to 30% too narrow, by our tests."], "structure": {"cell": {"a": 5.672, "b": 7.089, "c": 11.007, "beta": 117.84}, "sites": [["Sr", "4e", 0.0296, 0.0004, 0.3026], ["Sr", "4e", 0.3135, 0.1579, 0.0767], ["Si", "4e", 0.3394, 0.7212, 0.0812], ["O", "4e", 0.155, 0.6773, 0.6411], ["O", "4e", 0.2428, 0.6817, 0.4291], ["O", "4e", 0.2908, 0.0042, 0.5699], ["O", "4e", 0.3459, 0.2307, 0.8222]], "relaxed_in": "r²SCAN", "before_relaxation": {"source": "a calculated one from the Materials Project", "space_group": "P2_1/c", "cell": {"a": 5.681, "b": 7.097, "c": 11.014, "beta": 117.86}, "sites": [["Sr", "4e", 0.0291, 0.0002, 0.3025], ["Sr", "4e", 0.3132, 0.1578, 0.0768], ["Si", "4e", 0.34, 0.7212, 0.0816], ["O", "4e", 0.1559, 0.6776, 0.6418], ["O", "4e", 0.2434, 0.6809, 0.4297], ["O", "4e", 0.2907, 0.0041, 0.5697], ["O", "4e", 0.3454, 0.2315, 0.8216]]}}, "values": {"formation_energy_eV_per_atom": -3.296, "energy_above_hull_meV_per_atom": 0, "cohesive_energy_eV_per_atom": 6.1, "band_gap_eV": 5.4, "gap_is_direct": false, "least_direct_gap_eV": 5.43, "density_g_per_cm3": 4.54, "volume_Å3_per_atom": 13.98, "magnetic_order": "none", "dimensions_of_bonding": 3, "is_polar": false, "nearest_neighbours_Å": {"Si–O": 1.62, "Sr–O": 2.4}, "neighbours": {"Sr1": "8 O at 2.52 to 2.77 Å [1 more O at 3.43 Å]", "Sr2": "8 O at 2.40 to 3.13 Å and 1 Si at 3.10 Å [1 more O at 3.25 Å]", "Si": "4 O at 1.62 to 1.65 Å [SiO₄ tetrahedron, angles 105 to 112°]", "O1 and O4": "1 Si at 1.63 to 1.64 Å and 4 Sr at 2.52 to 2.94 Å", "O2": "1 Si at 1.65 Å and 5 Sr at 2.55 to 3.13 Å", "O3": "1 Si at 1.62 Å and 3 Sr (1 at 2.40, 1 at 2.60 and 1 at 2.77 Å)"}, "shortest_distances_of_other_pairs_Å": {"Sr–Sr": 3.61}, "lowest_mixture_of_other_formulas": [{"formula": "Sr3SiO5", "space_group": "P4/ncc", "share_of_atoms": 0.643, "formation_energy_eV_per_atom": -3.219, "structure_is_from": "the Materials Project"}, {"formula": "SrSiO3", "space_group": "C2/c", "share_of_atoms": 0.357, "formation_energy_eV_per_atom": -3.271, "structure_is_from": "the Materials Project"}], "energy_above_that_mixture_meV_per_atom": -59}, "measured": ["The measured heat capacity is 19.19 J/(K·mol of atoms), at 298 K (quoted by the CRC Handbook of Chemistry and Physics, 2000).", "The measured standard entropy is 21.87 J/(K·mol of atoms), at 298 K (quoted by the CRC Handbook of Chemistry and Physics, 2000).", "Measured on Sr2SiO4 (phase not stated): density 4.5 g/cm³.", "Measured on Sr2SiO4 (orthorhombic, Pnma): density 4.5 g/cm³ (298 K).", "Measured: formation enthalpy -2329 kJ/mol (monoclinic)."], "notes_on_the_results": {"notes": ["Through its 8 O, Sr1 shares faces with 6 Sr, edges with 1 Sr and 2 Si, and corners with 4 Sr and 4 Si. Through its 8 O, Sr2 shares faces with 5 Sr, edges with 1 Sr and 3 Si, and corners with 8 Sr and 2 Si. Through its 4 O, Si shares edges with 5 Sr, and corners with 6 Sr.", "Another structure of this formula, one from the Materials Project in space group Pnma, lies 6 meV per atom above the crystal.", "The relaxed crystal is itself among the listed phases, one from the Materials Project, and the Materials Project or the COD lists a sample in its space group.", "No moments survive from a start with parallel spins.", "The band gap is indirect, from the zone-boundary point k = (0.5, 0, 0) to Γ. The least direct gap lies at Γ. Here k is in the reciprocal axes of the conventional cell."]}, "run_times": {"relaxation_and_ground_state": ["r²SCAN single point, 2 runs (28 atoms): 7 s (96 k-points) and 29 s (24 k-points, spin-polarised) on 16 vCPUs.", "r²SCAN relaxation (28 atoms, 24 k-points, 5 steps): 5 s on 16 vCPUs (AMD EPYC).", "r²SCAN single point with band energies, 2 runs (28 atoms, 24 k-points): 5 s (bands at 20 k-points) and 10 s (bands at 71 k-points) on 16 vCPUs (AMD EPYC).", "Together these used 15 vCPU-minutes."]}}